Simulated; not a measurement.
{"formula": "Ca2AuSb", "space_group": "Fm-3m", "property": "point defect", "of": {"defect": "Se on Sb's site"}, "method": {"name": "r²SCAN+rVV10 supercell at one k-point, searched from several starting structures in PBEsol, corrected for its size, and set against HSE06's band edges", "program": "VASP 6.6.1, with our DFT code for the band edges and the permittivity, and pydefect 0.10.1 for the correction"}, "notes": ["Only the nearest neighbours are listed, so longer bonds may be left out.", "The remaining notes are on the crystal's structure and ground state.", "The ground state's two gaps alone don't show whether spin–orbit coupling has inverted the bands.", "Without spin–orbit coupling, a narrow gap in r²SCAN+rVV10 of a compound of Sb, Te, Hg or Tl can be too wide as well as too narrow.", "With spin–orbit coupling a gap in r²SCAN+rVV10 is usually too narrow, unless the bands are inverted, so it needn't be nearer the real one than the gap without."], "caution": "Some of these results are doubtful; see the notes after them.", "values": {"host_band_gap_eV": 0.36, "stable_charges": [1, 0], "transition_levels": [{"charges": "+1/0", "above_valence_band_eV": 0.31, "below_conduction_band_eV": 0.05}], "formation_energy_with_fermi_level_at_valence_band_top_eV": {"+1": 1.19, "0": 1.51}, "formation_energy_with_fermi_level_in_mid_gap_eV": 1.37, "growth_for_these_energies": {"favours_the_defect": "most", "chemical_potentials_from_elements_at_0_K_eV": {"Se": -3.34, "Sb": -1.13}, "in_equilibrium_with": ["the phases into which the crystal would decompose, in its place", "solid CaAu₂ from the Materials Project", "solid Ca₅AuSb₃ from our own calculations", "solid Ca₃Au₅ from Alexandria", "solid CaSe from the Materials Project"]}, "unpaired_electrons": {"+1": 0, "0": 1}}, "structure": {"cell": {"a": 7.446}, "sites": [["Ca", "8c", 0.25, 0.25, 0.25], ["Au", "4a", 0, 0, 0], ["Sb", "4b", 0.5, 0.5, 0.5]], "relaxed_in": "r²SCAN+rVV10", "starting_structure": "a calculated one from the Open Quantum Materials Database"}, "ground_state": {"method": "r²SCAN+rVV10", "program": "our DFT code", "energy_above_hull_meV_per_atom": 43, "magnetic_order": "none"}, "notes_on_the_results": {"notes": ["Charges from +1 to −1 were calculated, in a supercell of 48 atoms whose images lie 10.5 Å apart. There, at one mean-value k-point, away from Γ, VASP relaxed ten defect structures with PBEsol, and then, with r²SCAN+rVV10, the best at each charge that the defect held. A relaxation stops, often at its first step in the second functional, once it is predicted to gain under 4 meV more in the first or 8 meV in the second, and that gain is counted. One that runs out of steps may have up to 50 meV left. The size correction (after Kumagai and Oba) uses a static permittivity of 47. Across a direct gap of only 0.50 eV that permittivity may be too large, and so the correction too small.", "Aligned by the mean electrostatic potential, HSE06's valence-band top lies 0.06 eV above r²SCAN+rVV10's, and its conduction-band bottom 0.04 eV below r²SCAN+rVV10's, whose gap is 0.46 eV with the supercell's settings. These values leave out spin–orbit coupling, which narrows the ground state's gap by 0.38 eV. Unless it is said below, a deep level stays put while those edges move, so its depth changes by that edge's shift.", "At a charge of 0 the electron has a wide orbital made of the band's own states, so that electron's energy is counted from the conduction-band bottom, and moves with it from r²SCAN to HSE06.", "At a charge of +1, it has 8 Ca at 3.15 to 3.18 Å and 6 Au at 3.77 to 3.80 Å, where Sb had 8 Ca at 3.22 Å and 6 Au at 3.72 Å. At a charge of 0, with one unpaired electron, it has 8 Ca at 3.14 to 3.17 Å and 6 Au at 3.75 to 3.80 Å, where Sb had 8 Ca at 3.22 Å and 6 Au at 3.72 Å.", "These energies put the crystal 43 meV per atom above its competing phases of other formulas, so it is taken as level with them, which narrows the chemical potentials' range or fixes them.", "At a charge of −1 the extra electrons spread widely from each of the search's usual starting structures that settled in PBEsol, whose conduction band lies too low. So four distorted starting structures were relaxed again at a k-point where that band lies 0.19 eV higher. None gave a settled structure with those electrons localised in the gap. A DX centre isn't ruled out.", "With the Fermi level at the valence-band top, the formation energy is 2.04 eV at a charge of −1. By these runs that charge is never stable, and in a larger cell the defect may not keep it.", "The remaining notes are on the crystal's structure and ground state.", "Another structure of this formula, one from our own calculations in space group P2_1/m, lies 42 meV per atom below the crystal."], "on_the_method": {"known_error": "Twenty donors' levels were 0.15 eV from measured ones on average, but the seven deeper than 0.1 eV were 0.4 off and the worst 1.4; formation energies were 0.5 eV off for Schottky and Frenkel pairs, nearly all in halides, and a like calculation of neutral oxygen vacancies was 0.8 eV off."}}, "run_times": {"this_property": ["Our DFT code, r²SCAN single point, 2 runs (4 atoms): 5 s (5×5×5 k-mesh) and 6 s (7×7×7 k-mesh) on 4 vCPUs (AMD EPYC).", "Our DFT code, r²SCAN single point with band energies, 4 runs (4 atoms, 6×6×6 k-mesh): from 6 s (bands at 18 k-points) to 7 s (bands at 21 k-points) on 4 vCPUs (AMD EPYC), summing to 26 s.", "Our DFT code, HSE06 single point with band energies (4 atoms, 5×5×5 k-mesh, bands at 3 k-points): 13 s on 16 vCPUs (AMD EPYC).", "Our DFT code, r²SCAN single point with band energies (4 atoms, 6×6×6 k-mesh, bands at 4 k-points): 6 s on 4 vCPUs (Intel Xeon).", "Our DFT code, r²SCAN DFPT Γ-point phonons, permittivity and Born charges with their ground state (4 atoms, 7×7×7 k-mesh, 11×11×11 k-mesh for the density and further k-points of its own for the field's response): 2.2 min on 4 vCPUs (Intel Xeon).", "pydefect, finite-size charge corrections, 10 runs: 2 to 3 s each on 4 vCPUs, summing to 22 s.", "Its runs, timed or not, include those on the perfect crystal, and any on an element, but not those behind its hull of competing phases."]}}